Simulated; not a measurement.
{"compound": "Zn4(C5H9O)4(Et)4", "formula": "C28H56O4Zn4", "g_per_mol": 718.3, "ligands_with_charges_guessed_from_their_bond_lengths": {"C5H9O": "[O-]CC1CCC1, bound by 1 O to 3 metal atoms", "Et": "C[CH2-], bound by 1 C"}, "crystal": "The start is a measured structure (at 168 K, 2004, doi:10.1021/cm0493997; COD 4000430). As it's used here, it's in I4_1/a and is made of molecules, with 2 C28H56O4Zn4 in a primitive cell.", "method": "Plane-wave PAW DFT in VASP 6.6.1, at 520 eV, without spin–orbit coupling. rev-vdW-DF2 relaxed the crystal, with its cell and in its starting symmetry unless a mode at Γ proved clearly unstable, and the free molecule. r²SCAN-D4, r²SCAN+rVV10 and, in all but the dearest crystals, PBE0-D4 are single points on those structures. The compound is taken to stay this crystal and to evaporate whole: melting, other crystal forms, the loss of a ligand and decomposition weren't calculated, so a value doesn't show that it can be sublimed. Each molecule is in a cube that keeps it over 9 Å from its images, with a dipole correction. The crystal's k-mesh is 2×2×2 for its energies, in a primitive cell of 11.1×13.1×13.1 Å, and repeats over at least 10.5 Å for its relaxation. PBE0's exact exchange is cut off at 7 Å in both phases. No other size of molecule was tried in the vapour. Every method shares rev-vdW-DF2's harmonic vibrations. The crystal has no thermal expansion or disorder, which overstates the entropy of sublimation and the pressure. The gas is ideal, with one conformer and any mirror image. Above its melting point the real pressure is the liquid's, which is lower. The vibrations come from finite differences, of 0.007 Å in the gas and 0.007 Å in the crystal, in a cell of 184 atoms at one k-point, with Phonopy and no dipole–dipole correction. Imaginary modes count as real, and none as under 8 cm⁻¹. By our own approximation, each group that can turn has a weak further spring, so that its entropy tends to a free rotor's and doesn't grow without limit.", "known_errors": ["In a check against measurements, rev-vdW-DF2 met our marks for enthalpies and temperatures, but missed our mark for changes between like compounds. They're mostly halides, carbonyls, cyclopentadienyls and β-diketonates, with no amide or alkoxide. Some vibrations, single points and gases' shapes were redone after its first scores.", "On 69 measured crystals the enthalpy's mean error was 13% in rev-vdW-DF2, 13% in r²SCAN-D4, 19% in r²SCAN+rVV10 and 11% in PBE0-D4, with biases of +8%, +3%, +17% and +3%. Part of that is the measurements', as two of one compound differ by 13% on average, in the 39 that have several. In rev-vdW-DF2 the change between 92 like pairs was off by 14 kJ/mol (81% of its mean size), with the right sign in 40 of the 53 changes of 10 kJ/mol or more.", "On 29, the kelvins at which a measured pressure is reached were off by 8%, 12%, 8% and 12%, in that order of methods, and the pressures by a mean 1.0, 1.6, 1.0 and 1.7 powers of ten. For the 16 metal-organics, hypothetical packings included, log10 of the calculated pressure over the measured one averaged +1.2, +1.9, +0.1 and +2.4, and 9 M(acac)3's entropies of sublimation were 12 to 20% too high, which r²SCAN+rVV10's high enthalpies offset.", "Hypothetical packings were off by 24% in 25 enthalpies and 15% in 6 temperatures, in rev-vdW-DF2. The worst temperature, ZrBr4's, was off by -44%.", "A second DFT program, our DFT code, repeated 44 early crystals' static energies on the same structures. It differed by a mean 1.5% in r²SCAN+rVV10, but was always lower in rev-vdW-DF2: by 4 to 7% for compounds with carbon, and by up to 18% for halides.", "In small crystals, 680 eV (six tested) or finer grids (five) moved the static energies by 0.6% at most. Another 3 Å on the least vacuum and the mesh's least repeat (eleven) moved them by up to 0.3%, or 2% in SbI3. A larger cell for the vibrations moved six crystals' entropies by up to 1.6%, and their lowest optical modes by up to 7%, but in 39 whose first cell had forces of over 0.04 eV/Å it moved the entropy by up to 6%, and in 17 of those a low mode by 10 to 58%. ", "For a random 30 early molecules of over 35 atoms, a longer search of the gas's shapes, from another seed, gained at most 0.6 kJ/mol (0.3% of the static energy). "], "spin": {"net_unpaired_electrons": "0", "about": "No other spin of the crystal's own molecule was calculated. The monomer's spin was chosen separately."}, "sublimation": [{"change": "Zn4(C5H9O)4(Et)4, crystal → Zn4(C5H9O)4(Et)4, gas", "static_energy_kJ_per_mol": {"rev-vdW-DF2": 197.2, "r²SCAN-D4": 175.0, "r²SCAN+rVV10": 204.7, "PBE0-D4": 163.1, "range": "41.6 kJ/mol, 22% of their mean size"}, "enthalpy_at_298_K_kJ_per_mol": {"rev-vdW-DF2": 193.7, "r²SCAN-D4": 171.5, "r²SCAN+rVV10": 201.2, "PBE0-D4": 159.6, "range": "41.6 kJ/mol, 23% of their mean size"}, "entropy_at_298_K_and_1_bar_J_per_mol_K": 327, "zero_point_change_kJ_per_mol": -4.7}, {"change": "1/4 Zn4(C5H9O)4(Et)4, crystal → ZnC7H14O (the monomer), gas", "static_energy_kJ_per_mol": {"rev-vdW-DF2": 155.8, "r²SCAN-D4": 169.6, "r²SCAN+rVV10": 180.7, "PBE0-D4": 162.5, "range": "24.9 kJ/mol, 15% of their mean size"}, "enthalpy_at_298_K_kJ_per_mol": {"rev-vdW-DF2": 151.2, "r²SCAN-D4": 165.0, "r²SCAN+rVV10": 176.1, "PBE0-D4": 157.9, "range": "24.9 kJ/mol, 15% of their mean size"}, "entropy_at_298_K_and_1_bar_J_per_mol_K": 239, "zero_point_change_kJ_per_mol": -3.6}], "vapour_pressure_over_the_crystal": {"°C": [25, 175, 225, 275], "log10_Pa": {"r²SCAN-D4": [-8.0, 2.0, 4.0, 5.6], "r²SCAN+rVV10": [-13.0, -1.4, 0.9, 2.8], "PBE0-D4": [-5.9, 3.4, 5.2, 6.7]}, "K_at_which_it_is_133_Pa_(1_Torr)": {"rev-vdW-DF2": 505, "r²SCAN-D4": 451, "r²SCAN+rVV10": 530, "PBE0-D4": 419, "range": "111 K, 23% of their mean size"}, "share_of_the_molecules_there": {"Zn4(C5H9O)4(Et)4": {"rev-vdW-DF2": 0.63, "r²SCAN-D4": 1.0, "r²SCAN+rVV10": 0.99, "PBE0-D4": 1.0}, "ZnC7H14O (the monomer)": {"rev-vdW-DF2": 0.37, "r²SCAN-D4": 0.00014, "r²SCAN+rVV10": 0.0071, "PBE0-D4": 4e-05}}}, "parts_of_the_first_static_energy_kJ_per_mol": {"parting_the_rigid_molecules_in_rev-vdW-DF2": 217.5, "their_relaxing_in_the_gas_in_rev-vdW-DF2": -20.3, "the_D4_term_of_r²SCAN-D4": 124.7, "the_D4_term_of_PBE0-D4": 199.0}, "in_rev-vdW-DF2": {"mean_bonds_Å": {"measured": {"Zn–C": 1.962, "Zn–O": 2.074}, "relaxed_crystal": {"Zn–C": 1.964, "Zn–O": 2.095}, "gas": {"Zn–C": 1.962, "Zn–O": 2.094}}, "crystal": {"density_g_per_cm3": 1.531, "short_contacts_between_molecules_Å": {"H···H": 2.21, "C···H": 2.91, "C···C": 3.75, "Zn···C": 4.29}, "lowest_optical_modes_at_Γ_cm-1": "31 31 32 37 44 46 46 47 48 48 49 50", "space_group": "I4_1/a", "hall_symbol": "I 4bw -1bw", "cell_Å_and_degrees": [16.772, 16.772, 11.077, 90.0, 90.0, 90.0], "fractional_sites": "Zn 0.5861 0.5312 0.6036; O 0.4701 0.5767 0.5892; C 0.6768 0.6654 0.7072; C 0.4055 0.6611 0.9574; C 0.3797 0.7082 0.8431; C 0.4482 0.5999 0.8745; C 0.4000 0.6334 0.7659; C 0.4432 0.6486 0.6485; C 0.6787 0.5747 0.6897; H 0.6737 0.6972 0.6201; H 0.7301 0.6880 0.7550; H 0.6246 0.6843 0.7606; H 0.3540 0.6344 0.0041; H 0.4422 0.6929 0.0242; H 0.4211 0.7578 0.8232; H 0.3182 0.7309 0.8392; H 0.4407 0.5363 0.8961; H 0.5125 0.6127 0.8649; H 0.3459 0.5974 0.7496; H 0.4036 0.6816 0.5860; H 0.4958 0.6869 0.6662; H 0.6832 0.5445 0.7780; H 0.7329 0.5574 0.6392"}, "gas": {"Zn4(C5H9O)4(Et)4": {"search": "The learned potential OrbMol-v2 relaxed 104 shaken starts, with any groups turned, and no other isomer tried. DFT relaxed the shape that it has in the crystal's start, and the potential's lowest. The second ended lower, by 15.9 kJ/mol.", "ligand_atoms_at_bonding_distance": "Zn has 1 C and 3 O (×4)", "dipole_D": 0.39, "symmetry_within_0.3_Å": {"symmetry_number": 1, "is_chiral": true}, "lowest_modes_cm-1": "22 24 27 29 30 32 40 42 44 45 48 52", "structure_Å": "Zn 1.781 0.010 -0.810; Zn 0.136 -0.585 1.785; Zn -0.661 1.824 -0.067; Zn -1.137 -1.124 -1.018; O 1.045 1.042 0.870; O 0.680 -1.535 -0.027; O -0.104 0.545 -1.636; O -1.510 0.075 0.684; C 3.890 1.755 -1.915; C -0.588 -2.809 3.558; C -2.758 3.915 -0.346; C -2.558 -3.703 -0.906; C 4.788 0.689 3.177; C 2.150 -4.477 -2.955; C -3.195 1.844 -4.520; C -3.414 1.854 4.235; C 3.919 1.969 3.298; C 3.831 0.198 2.059; C 1.287 -3.242 -2.583; C 2.416 -4.694 -1.442; C -1.691 2.075 -4.827; C -2.768 1.031 -3.270; C -2.284 1.814 3.172; C -4.180 0.797 3.396; C 2.768 1.195 2.597; C 2.009 -3.212 -1.207; C -1.389 1.741 -3.340; C -2.834 0.436 2.710; C 1.895 1.940 1.615; C 1.211 -2.875 0.031; C -0.138 0.957 -3.018; C -2.844 0.103 1.235; C 3.445 0.288 -1.812; C 0.263 -1.531 3.500; C -1.265 3.692 -0.065; C -2.456 -2.399 -1.711; H 3.109 2.392 -2.362; H 4.797 1.874 -2.534; H 4.120 2.183 -0.925; H -0.501 -3.327 4.530; H -0.292 -3.533 2.780; H -1.660 -2.599 3.402; H -3.398 3.424 0.407; H -3.026 4.987 -0.342; H -3.060 3.513 -1.328; H -2.771 -3.515 0.160; H -3.359 -4.364 -1.283; H -1.622 -4.285 -0.943; H 4.705 0.063 4.079; H 5.851 0.811 2.927; H 3.068 -4.181 -3.484; H 1.667 -5.291 -3.514; H -3.693 2.784 -4.236; H -3.805 1.337 -5.280; H -3.078 1.435 5.195; H -3.908 2.817 4.423; H 4.300 2.774 2.650; H 3.729 2.379 4.300; H 3.571 -0.871 2.029; H 4.187 0.505 1.061; H 0.225 -3.512 -2.465; H 1.357 -2.349 -3.223; H 3.420 -5.009 -1.127; H 1.673 -5.377 -0.998; H -1.295 1.290 -5.492; H -1.380 3.057 -5.209; H -3.364 1.136 -2.350; H -2.668 -0.042 -3.504; H -2.433 2.580 2.395; H -1.241 1.862 3.522; H -4.719 -0.001 3.927; H -4.869 1.276 2.680; H 2.134 0.696 3.353; H 2.901 -2.562 -1.265; H -1.408 2.666 -2.737; H -2.333 -0.372 3.269; H 1.263 2.677 2.150; H 2.528 2.503 0.901; H 0.369 -3.584 0.140; H 1.848 -2.975 0.934; H 0.760 1.568 -3.235; H -0.088 0.054 -3.660; H -3.439 0.859 0.685; H -3.326 -0.881 1.070; H 4.249 -0.320 -1.360; H 3.289 -0.128 -2.824; H 1.325 -1.781 3.677; H -0.024 -0.844 4.315; H -0.659 4.242 -0.808; H -0.999 4.128 0.914; H -2.233 -2.623 -2.769; H -3.432 -1.883 -1.713"}, "ZnC7H14O (the monomer)": {"search": "The learned potential OrbMol-v2 relaxed 40 shaken starts, with its groups turned and its ligands swung about the metal. DFT relaxed the shape that it has in the crystal's start, and the potential's lowest. They ended within 0.3 kJ/mol.", "net_unpaired_electrons": 0, "ligand_atoms_at_bonding_distance": "Zn has 1 C and 1 O", "dipole_D": 1.72, "symmetry_within_0.3_Å": {"symmetry_number": 1, "is_chiral": true}, "lowest_modes_cm-1": "14 35 49 87 107 137 187 223 241 249 385 440", "structure_Å": "Zn -0.948 -0.865 0.350; O -0.226 0.035 1.720; C -1.099 -2.023 -2.329; C 0.490 1.253 1.583; C -1.814 -1.965 -0.972; C 2.277 2.100 -1.324; C 2.327 2.511 0.170; C 1.121 1.122 -0.975; C 1.565 1.202 0.516; H -1.013 -1.028 -2.792; H -1.645 -2.666 -3.039; H -0.080 -2.429 -2.240; H 0.954 1.480 2.563; H -0.199 2.095 1.350; H -1.910 -2.976 -0.542; H -2.841 -1.583 -1.093; H 3.184 1.554 -1.622; H 2.076 2.883 -2.069; H 1.696 3.393 0.368; H 3.312 2.670 0.631; H 1.119 0.143 -1.479; H 0.136 1.602 -1.117; H 2.273 0.387 0.747"}}}, "run_times": ["r²SCAN single point on a molecule, to choose its spin, in VASP (92 atoms): 126 s on 32 vCPUs (Intel Xeon).", "rev-vdW-DF2 relaxation of a crystal and its cell in VASP (184 atoms): 774 s on 16 vCPUs (AMD EPYC).", "rev-vdW-DF2 force constants of a crystal by finite differences in VASP, 2 runs (184 atoms): 5,060 to 5,074 s each on 16 vCPUs (AMD EPYC).", "phonons and free energies from the force constants, in Phonopy (184 atoms): 9 s on 4 vCPUs (AMD EPYC).", "single points on a crystal, up to r²SCAN+rVV10, in VASP (184 atoms): 2,091 s on 16 vCPUs (AMD EPYC).", "single points on a crystal, up to PBE0, in VASP (184 atoms): 34,899 s on 32 vCPUs (AMD EPYC).", "rev-vdW-DF2 single point on a molecule in its crystal's shape, in VASP (92 atoms): 294 s on 32 vCPUs (AMD EPYC).", "a search of a molecule's shapes, with the learned potential OrbMol-v2, 3 runs (23 to 92 atoms): 39 to 1,572 s each on 8 vCPUs (AMD EPYC, Intel Xeon).", "rev-vdW-DF2 relaxation of a molecule in VASP, 2 runs (92 atoms): 1,528 to 2,137 s each on 32 vCPUs (AMD EPYC).", "rev-vdW-DF2 force constants of a molecule by finite differences in VASP, 28 runs (92 atoms): 1,544 to 3,991 s each on 32 vCPUs (AMD EPYC, Intel Xeon).", "single points on a molecule, up to r²SCAN+rVV10, in VASP (92 atoms): 1,196 s on 32 vCPUs (AMD EPYC).", "single points on a molecule, up to PBE0, in VASP (92 atoms): 644 s on 32 vCPUs (AMD EPYC).", "r²SCAN single point on a molecule, to choose its spin, in VASP (23 atoms): 46 s on 16 vCPUs (AMD EPYC).", "rev-vdW-DF2 relaxation of a molecule in VASP, 2 runs (23 atoms): 325 to 820 s each on 16 vCPUs (AMD EPYC).", "rev-vdW-DF2 force constants of a molecule by finite differences in VASP, 3 runs (23 atoms): 1,125 to 1,386 s each on 16 vCPUs (AMD EPYC).", "single points on a molecule, up to r²SCAN+rVV10, in VASP (23 atoms): 217 s on 16 vCPUs (AMD EPYC).", "single points on a molecule, up to PBE0, in VASP (23 atoms): 139 s on 16 vCPUs (AMD EPYC)."]}